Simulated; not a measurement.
{"formula": "CaZn4", "space_group": "I4/mmm", "property": "Bader charges", "method": {"name": "r²SCAN, with Bader's analysis of the density", "program": "our DFT code", "known_error": "In our tests on over 100 crystals, our DFT code's and VASP's mean charges of an element differed by 0.01 e in the median, and by about 0.3 e at most, in perchlorates, where our DFT code's match a calculation with all the electrons."}, "notes": ["A Bader charge is not an oxidation state: in a salt it's usually smaller, and in an alloy it also counts how the atoms share the space.", "Our own script averages the atoms' charges, and gives any maximum of the density on a bond between two like atoms of a non-metal or metalloid to those atoms.", "Electrons between the atoms, as in an electride, count as an atom's unless the density has a maximum there."], "values": {"mean_charges_e": {"Ca": 1.32, "Zn": -0.33}, "mean_basin_volumes_Å3": {"Ca": 13.4, "Zn": 18.8}}, "structure": {"cell": {"a": 6.14, "c": 4.693}, "sites": [["Ca", "2a", 0, 0, 0], ["Zn", "8j", 0.1983, 0.5, 0]], "relaxed_in": "r²SCAN", "starting_structure": "a calculated one from the Alexandria database"}, "ground_state": {"method": "r²SCAN", "program": "our DFT code", "energy_above_hull_meV_per_atom": 85, "magnetic_order": "none"}, "notes_on_the_results": {"notes": ["The remaining notes are on the crystal's structure and ground state.", "Another structure of this formula, one from Alexandria in space group I4/mmm too but with its atoms arranged differently, lies 59 meV per atom below the crystal."]}, "run_times": {"this_property": ["Our DFT code, r²SCAN single point with Bader charges (5 atoms, 11×11×11 k-mesh): 16 s on 4 vCPUs (Intel Xeon)."]}}